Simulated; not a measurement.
{"material": "Au(001) on Al₂O₃(100) (β-gallia structure)", "family": "metal films on oxides and halides", "design": {"metal": "Au(001)", "substrate": "theta-Al2O3(100)"}, "interface": "Au(001) on Al₂O₃(100) (β-gallia structure)", "metal_structure": "fcc", "model": "A clean film on a clean face, at 0 K. It is strained to a common cell with at least six of its atoms to a layer, and never to a smaller one or a multiple of that, even where the two lattices match, so it usually meets the face at many different sites. The work of adhesion is the work to part them, or twice the metal's surface energy if that is less. The contact angle follows from it by the Young–Dupré equation.", "method": "r²SCAN+rVV10 with PAW at 450 eV, in the DFT code. The learned potential PET-MAD searched for the face's reconstruction and the film's placing, and DFT relaxed the lowest that it found, with the ceramic's lower half held and the film's outer layers rigid. There is no dipole correction. Each material's crystal and surface energy, and an insulator's band edges, were calculated once beforehand, and aren't among this design's timed runs.", "check_against_measurements": {"summary": "The work of adhesion was compared with published wetting, mostly read at second hand (Harding 1970, Ogino 1973, Li 1992, Gladkikh 2015, and others). Nearly all is of liquid drops, whose works were divided by 0.78, the median ratio of the liquids' measured tensions to the calculated surface energies. On 46 pairs, changes were 0.73 J/m² off, against 0.84 for predicting none, but changes of substrate alone were no better than predicting none, and Fe, Co and Ni on silica came out about 1 J/m² too low. So the least change is supported only for a change of metal. A single contact angle, fitted to all pairs, does better, at 0.60. Pairs that reacted in the laboratory were left out, though some are allowed here, such as Ti on MgO. The angle was not scored, and the height and the barrier are unchecked. Three pairs that were found later, on Y₂O₃ and BaTiO₃, were missed by 0.4 to 0.6 J/m², and leave those figures nearly as they are. Only 16 of the listed crystals were compared, so the rest are unchecked, as are films of Sb, Bi and compounds.", "properties": {"work of adhesion": {"bar": "missed, with an error in a change of 0.73 J/m² where at most 0.45 was allowed, and 73% of signs right where 80% were needed", "least_change_taken_as_resolved": "0.8 J/m²"}}, "failed": {"a work of adhesion's change between two substrates": "an error in a change of 0.68 J/m², against a bar of 0.45 and 0.60 for predicting no change"}}, "work_of_adhesion_J_per_m2": 0.56, "work_to_part_J_per_m2": 0.56, "work_to_part_before_sides_relax_J_per_m2": 0.58, "work_to_part_by_PET_MAD_J_per_m2": 0.1, "given_back_as_sides_relax_J_per_m2": {"film": 0.0, "ceramic": 0.01}, "contact_angle_degrees": 127, "metal_surface_energy_J_per_m2": 1.39, "ceramic_surface_energy_mean_of_both_faces_J_per_m2": 1.01, "first_layer_above_highest_ceramic_atom_angstrom": 2.84, "first_layer_to_nearest_ceramic_atom": {"Au–O": {"least_angstrom": 2.82, "mean_angstrom": 3.08, "film_atoms": 10, "film_atoms_near_the_least": 6, "near_means_within_angstrom": 0.35}, "Au–Al": {"least_angstrom": 3.18, "mean_angstrom": 3.5, "film_atoms": 10, "film_atoms_near_the_least": 4, "near_means_within_angstrom": 0.35}}, "in_the_top_angstrom_of_a_cell_of_the_bare_face": "2 O and 2 Al", "area_angstrom2": 81.5, "film_principal_strains": [0.0019, -0.0323], "angle_as_laid_between_film_shortest_in_plane_bond_and_face_shortest_repeat_degrees": 35.9, "k_mesh": [4, 2, 1], "electron_barrier_with_HSE06_edges_eV": 3.37, "ceramic_HSE06_gap_on_its_mesh_eV": 6.62, "barrier_range_over_the_middle_atoms_eV": 0.23, "barrier_definition": "The bulk's HSE06 conduction edge, lined up on the electrostatic potential at the slab's middle atoms, less the slab's r²SCAN+rVV10 Fermi level. The range is the span of those atoms' line-ups. That span is between single sites of a thin, relaxed slab, and isn't the mean's error. In 173 test designs the innermost atoms alone moved the mean by at most about 0.25 eV.", "bulk_HSE06_and_r2SCAN_edges_seconds_on_16_CPUs": 48, "crystals": ["Al₂O₃ is indexed in C2/m, with a = 11.780 Å, b = 2.905 Å, c = 5.611 Å, β = 104.1°, as DFT relaxed it. It started from the Crystallography Open Database's entry 1200005, which PET-MAD relaxed first."], "structure_relaxed_by_PET_MAD": {"cell_angstrom": [[2.905, 5.611, 0.0], [-11.619, 5.611, 0.0], [0.0, 0.0, 29.92]], "elements": ["O", "O", "O", "O", "O", "O", "O", "O", "O", "O", "Al", "Al", "Al", "Al", "Al", "Al", "Al", "Al", "Al", "Al", "O", "O", "O", "O", "O", "O", "O", "O", "O", "O", "Al", "Al", "Al", "Al", "Al", "Al", "Al", "Al", "Al", "Al", "O", "O", "O", "O", "O", "O", "O", "O", "O", "O", "O", "O", "O", "O", "O", "O", "O", "O", "O", "O", "Al", "Al", "Al", "Al", "Al", "Al", "Al", "Al", "Al", "Al", "O", "O", "O", "O", "O", "O", "O", "O", "O", "O", "Al", "Al", "Al", "Al", "Al", "Al", "Al", "Al", "Al", "Al", "O", "O", "O", "O", "O", "O", "O", "O", "O", "O", "Au", "Au", "Au", "Au", "Au", "Au", "Au", "Au", "Au", "Au", "Au", "Au", "Au", "Au", "Au", "Au", "Au", "Au", "Au", "Au", "Au", "Au", "Au", "Au", "Au", "Au", "Au", "Au", "Au", "Au", "Au", "Au", "Au", "Au", "Au", "Au", "Au", "Au", "Au", "Au"], "positions_angstrom": [[-8.714, 8.298, 5.5], [-5.81, 8.298, 5.5], [-2.905, 8.298, 5.5], [0.0, 2.686, 5.5], [-2.905, 2.686, 5.5], [-8.714, 5.85, 5.529], [-5.81, 5.85, 5.529], [-2.905, 5.85, 5.529], [0.0, 0.238, 5.529], [0.0, 5.85, 5.529], [-7.262, 7.078, 5.748], [-4.357, 7.078, 5.748], [-1.452, 7.078, 5.748], [-10.167, 7.078, 5.748], [-1.452, 1.467, 5.748], [-8.715, 9.872, 6.349], [-8.715, 4.261, 6.349], [-5.81, 4.261, 6.349], [-0.0, 4.261, 6.349], [-2.905, 4.261, 6.349], [-7.262, 9.852, 7.364], [-7.262, 4.24, 7.364], [-4.357, 4.24, 7.364], [1.452, 4.24, 7.364], [-1.453, 4.24, 7.364], [-7.262, 7.108, 7.562], [-4.357, 7.108, 7.562], [-1.453, 7.108, 7.562], [-10.167, 7.108, 7.562], [-1.453, 1.496, 7.562], [-8.715, 7.07, 8.522], [-5.81, 7.07, 8.522], [-2.905, 7.07, 8.522], [-0.0, 1.459, 8.522], [-2.905, 1.459, 8.522], [-7.262, 9.95, 9.262], [-7.262, 4.338, 9.262], [-4.357, 4.338, 9.262], [1.452, 4.338, 9.262], [-1.452, 4.338, 9.262], [-8.714, 11.127, 9.298], [-8.714, 5.516, 9.298], [-5.81, 5.516, 9.298], [0.0, 5.516, 9.298], [-2.905, 5.516, 9.298], [-8.714, 8.594, 9.436], [-5.81, 8.594, 9.436], [-5.81, 2.982, 9.436], [0.0, 2.982, 9.436], [-2.905, 2.982, 9.436], [-7.262, 9.78, 11.198], [-7.262, 4.167, 11.198], [-4.355, 4.167, 11.198], [1.453, 4.169, 11.2], [-1.452, 4.167, 11.199], [-7.262, 7.267, 11.316], [-4.356, 7.267, 11.317], [-1.451, 7.265, 11.315], [-10.165, 7.267, 11.319], [-1.451, 1.654, 11.319], [-8.713, 8.439, 11.379], [-5.809, 8.437, 11.378], [-5.808, 2.826, 11.378], [0.001, 2.826, 11.379], [-2.904, 2.825, 11.378], [-7.261, 5.706, 12.092], [-4.352, 5.706, 12.093], [-1.449, 5.706, 12.096], [-10.165, 5.706, 12.096], [1.455, 5.706, 12.1], [-8.712, 5.668, 13.074], [-5.807, 5.669, 13.065], [-2.902, 5.671, 13.074], [0.004, 0.057, 13.076], [0.001, 5.671, 13.077], [-8.71, 8.532, 13.28], [-5.809, 8.533, 13.28], [-5.808, 2.916, 13.28], [0.001, 2.92, 13.279], [-2.907, 2.918, 13.28], [-7.259, 8.512, 14.283], [-4.356, 8.51, 14.279], [-4.358, 2.897, 14.283], [1.455, 2.898, 14.278], [-1.452, 2.899, 14.278], [-8.708, 5.698, 14.902], [-5.808, 5.695, 14.888], [-2.905, 5.693, 14.903], [0.002, 0.088, 14.906], [0.003, 5.691, 14.906], [-7.255, 6.923, 15.104], [-4.362, 6.923, 15.102], [-1.452, 6.925, 15.12], [-10.163, 6.926, 15.106], [-1.453, 1.314, 15.104], [-7.258, 10.083, 15.148], [-7.254, 4.473, 15.128], [-4.361, 4.474, 15.129], [1.457, 4.471, 15.131], [-1.453, 4.47, 15.134], [3.206, 10.508, 18.103], [0.904, 8.8, 18.108], [-1.437, 7.14, 18.067], [-0.835, 11.046, 18.105], [-3.187, 9.38, 18.107], [-2.593, 13.276, 18.104], [-4.944, 11.615, 18.105], [-7.249, 9.904, 18.065], [-6.687, 13.857, 18.107], [2.632, 6.54, 18.103], [2.341, 4.595, 20.219], [2.919, 8.526, 20.23], [0.592, 6.846, 20.22], [1.179, 10.778, 20.217], [-1.147, 9.084, 20.213], [-3.466, 7.406, 20.215], [-2.891, 11.332, 20.233], [-5.222, 9.646, 20.212], [-4.635, 13.58, 20.213], [-6.961, 11.885, 20.216], [3.213, 10.494, 22.37], [0.889, 8.81, 22.37], [-1.435, 7.127, 22.37], [-0.854, 11.055, 22.37], [-3.178, 9.372, 22.37], [-2.596, 13.3, 22.37], [-4.92, 11.616, 22.37], [-7.244, 9.933, 22.37], [-6.663, 13.861, 22.37], [2.632, 6.566, 22.37], [2.342, 4.602, 24.42], [2.923, 8.53, 24.42], [0.599, 6.847, 24.42], [1.18, 10.774, 24.42], [-1.144, 9.091, 24.42], [-3.468, 7.408, 24.42], [-2.887, 11.336, 24.42], [-5.211, 9.652, 24.42], [-4.63, 13.58, 24.42], [-6.954, 11.897, 24.42]]}, "structure_relaxed_by_DFT": {"cell_angstrom": [[2.905, 5.611, 0.0], [-11.619, 5.611, 0.0], [0.0, 0.0, 29.92]], "elements": ["O", "O", "O", "O", "O", "O", "O", "O", "O", "O", "Al", "Al", "Al", "Al", "Al", "Al", "Al", "Al", "Al", "Al", "O", "O", "O", "O", "O", "O", "O", "O", "O", "O", "Al", "Al", "Al", "Al", "Al", "Al", "Al", "Al", "Al", "Al", "O", "O", "O", "O", "O", "O", "O", "O", "O", "O", "O", "O", "O", "O", "O", "O", "O", "O", "O", "O", "Al", "Al", "Al", "Al", "Al", "Al", "Al", "Al", "Al", "Al", "O", "O", "O", "O", "O", "O", "O", "O", "O", "O", "Al", "Al", "Al", "Al", "Al", "Al", "Al", "Al", "Al", "Al", "O", "O", "O", "O", "O", "O", "O", "O", "O", "O", "Au", "Au", "Au", "Au", "Au", "Au", "Au", "Au", "Au", "Au", "Au", "Au", "Au", "Au", "Au", "Au", "Au", "Au", "Au", "Au", "Au", "Au", "Au", "Au", "Au", "Au", "Au", "Au", "Au", "Au", "Au", "Au", "Au", "Au", "Au", "Au", "Au", "Au", "Au", "Au"], "positions_angstrom": [[-8.714, 8.298, 5.5], [-5.81, 8.298, 5.5], [-2.905, 8.298, 5.5], [0.0, 2.686, 5.5], [-2.905, 2.686, 5.5], [-8.714, 5.85, 5.529], [-5.81, 5.85, 5.529], [-2.905, 5.85, 5.529], [0.0, 0.238, 5.529], [0.0, 5.85, 5.529], [-7.262, 7.078, 5.748], [-4.357, 7.078, 5.748], [-1.452, 7.078, 5.748], [-10.167, 7.078, 5.748], [-1.452, 1.467, 5.748], [-8.715, 9.872, 6.349], [-8.715, 4.261, 6.349], [-5.81, 4.261, 6.349], [-0.0, 4.261, 6.349], [-2.905, 4.261, 6.349], [-7.262, 9.852, 7.364], [-7.262, 4.24, 7.364], [-4.357, 4.24, 7.364], [1.452, 4.24, 7.364], [-1.453, 4.24, 7.364], [-7.262, 7.108, 7.562], [-4.357, 7.108, 7.562], [-1.453, 7.108, 7.562], [-10.167, 7.108, 7.562], [-1.453, 1.496, 7.562], [-8.715, 7.07, 8.522], [-5.81, 7.07, 8.522], [-2.905, 7.07, 8.522], [-0.0, 1.459, 8.522], [-2.905, 1.459, 8.522], [-7.262, 9.95, 9.262], [-7.262, 4.338, 9.262], [-4.357, 4.338, 9.262], [1.452, 4.338, 9.262], [-1.452, 4.338, 9.262], [-8.714, 11.127, 9.298], [-8.714, 5.516, 9.298], [-5.81, 5.516, 9.298], [0.0, 5.516, 9.298], [-2.905, 5.516, 9.298], [-8.714, 8.594, 9.436], [-5.81, 8.594, 9.436], [-5.81, 2.982, 9.436], [0.0, 2.982, 9.436], [-2.905, 2.982, 9.436], [-7.263, 9.778, 11.198], [-7.263, 4.165, 11.197], [-4.356, 4.164, 11.197], [1.452, 4.167, 11.2], [-1.452, 4.165, 11.199], [-7.264, 7.262, 11.317], [-4.357, 7.262, 11.316], [-1.452, 7.26, 11.317], [-10.167, 7.262, 11.32], [-1.452, 1.648, 11.321], [-8.715, 8.435, 11.386], [-5.81, 8.433, 11.385], [-5.809, 2.821, 11.385], [-0.0, 2.822, 11.386], [-2.905, 2.82, 11.386], [-7.266, 5.703, 12.1], [-4.354, 5.704, 12.1], [-1.452, 5.703, 12.106], [-10.168, 5.704, 12.106], [1.452, 5.703, 12.111], [-8.715, 5.666, 13.077], [-5.81, 5.667, 13.064], [-2.905, 5.67, 13.077], [0.002, 0.054, 13.081], [-0.002, 5.67, 13.081], [-8.712, 8.531, 13.27], [-5.811, 8.531, 13.268], [-5.808, 2.914, 13.268], [-0.0, 2.918, 13.269], [-2.908, 2.915, 13.27], [-7.261, 8.509, 14.278], [-4.358, 8.51, 14.273], [-4.358, 2.898, 14.278], [1.453, 2.897, 14.275], [-1.454, 2.899, 14.274], [-8.709, 5.698, 14.909], [-5.81, 5.694, 14.886], [-2.91, 5.692, 14.909], [-0.002, 0.088, 14.912], [0.002, 5.691, 14.912], [-7.256, 6.924, 15.089], [-4.364, 6.925, 15.088], [-1.455, 6.929, 15.111], [-10.162, 6.925, 15.092], [-1.454, 1.316, 15.092], [-7.26, 10.078, 15.138], [-7.256, 4.47, 15.116], [-4.364, 4.472, 15.115], [1.454, 4.469, 15.12], [-1.458, 4.47, 15.12], [3.217, 10.49, 17.972], [0.894, 8.815, 17.98], [-1.436, 7.125, 17.951], [-0.852, 11.046, 17.982], [-3.19, 9.376, 17.987], [-2.595, 13.284, 17.989], [-4.932, 11.617, 17.981], [-7.253, 9.924, 17.951], [-6.679, 13.844, 17.982], [2.619, 6.56, 17.969], [2.34, 4.595, 20.053], [2.918, 8.525, 20.064], [0.592, 6.843, 20.053], [1.178, 10.774, 20.055], [-1.148, 9.08, 20.051], [-3.466, 7.404, 20.054], [-2.892, 11.33, 20.072], [-5.222, 9.645, 20.053], [-4.636, 13.581, 20.051], [-6.962, 11.885, 20.056], [3.209, 10.488, 22.147], [0.886, 8.805, 22.147], [-1.438, 7.121, 22.147], [-0.857, 11.049, 22.147], [-3.181, 9.366, 22.147], [-2.6, 13.294, 22.147], [-4.924, 11.61, 22.147], [-7.248, 9.927, 22.147], [-6.667, 13.855, 22.147], [2.628, 6.56, 22.147], [2.338, 4.596, 24.197], [2.919, 8.524, 24.197], [0.595, 6.841, 24.197], [1.176, 10.769, 24.197], [-1.148, 9.085, 24.197], [-3.472, 7.402, 24.197], [-2.891, 11.33, 24.197], [-5.214, 9.646, 24.197], [-4.634, 13.574, 24.197], [-6.957, 11.891, 24.197]]}, "run_times": ["search of a film's placings with PET-MAD (140 atoms): 78 s on 16 vCPUs (AMD EPYC).", "r²SCAN+rVV10 relaxation of a slab, 5 runs (40 to 140 atoms): 50 to 321 s each on 16 vCPUs (AMD EPYC).", "r²SCAN+rVV10 levels of a slab (140 atoms): 96 s on 16 vCPUs (AMD EPYC)."]}